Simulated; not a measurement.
{"formula": "FeSi4P4", "space_group": "P1", "property": "dielectric response", "method": {"name": "r²SCAN perturbation theory, at 0 K", "program": "dft"}, "notes": ["In our tests on crystals that have gaps under 1.5 eV and no Pb or Bi, the electronic permittivity was up to 40% off.", "The indices and the reflectance, at normal incidence, hold well below the gap and above the vibrations, and the polarisability is by Clausius and Mossotti's relation. A single permittivity is a mean over directions, and the single index and the reflectance follow from the mean electronic permittivity. The principal indices are listed lowest first, and the birefringence is their spread.", "Tensors have x along a and y in the plane of a and b, and a Born tensor is that of the atom at its site's listed position, with a row for each direction of the field. An element's sites are numbered in the structure's order.", "The listed frequencies are harmonic, at Γ and transverse, with each degenerate set given once. Stability away from Γ wasn't calculated.", "The static permittivity is for a cell that keeps its shape, so it leaves out any part from a piezoelectric strain.", "The remaining notes are on the crystal's structure and ground state.", "The gap in r²SCAN is typically 20 to 30% too narrow, by our tests."], "caution": "Some of these results are doubtful; see the notes after them.", "values": {"static_permittivity": 18.0, "electronic_permittivity": 14.7, "ionic_permittivity": 3.31, "refractive_index": 3.83, "principal_refractive_indices": [3.749, 3.799, 3.933], "birefringence": 0.184, "reflectance_below_the_gap": 0.343, "electronic_polarisability_Å3_per_formula_unit": 28.0, "static_permittivity_tensor": [[18.5, -0.7, -1.4], [-0.7, 17.1, 0.3], [-1.4, 0.3, 18.3]], "electronic_permittivity_tensor": [[14.8, -0.1, -0.7], [-0.1, 14.5, 0.2], [-0.7, 0.2, 14.7]], "born_charges_e": [{"site": "Fe", "mean": -5.56, "tensor": [[-6.0, 0.88, 0.66], [0.69, -4.77, -0.15], [0.43, 0.03, -5.91]]}, {"site": "Si1", "mean": 1.62, "tensor": [[1.49, -0.33, 0.01], [-0.11, 1.78, 0.09], [-0.37, 0.36, 1.58]]}, {"site": "Si2", "mean": 2.28, "tensor": [[2.25, -0.18, -0.54], [0.05, 2.21, 0.14], [-0.21, 0.08, 2.38]]}, {"site": "Si3", "mean": 2.22, "tensor": [[2.33, 0.17, 0.27], [-0.06, 2.12, -0.36], [-0.03, -0.39, 2.21]]}, {"site": "Si4", "mean": 2.15, "tensor": [[2.41, 0.04, -0.2], [-0.16, 1.73, 0.21], [0.17, 0.15, 2.31]]}, {"site": "P1", "mean": -0.42, "tensor": [[-0.3, -0.17, 0.49], [-0.18, -0.71, -0.03], [0.52, -0.32, -0.25]]}, {"site": "P2", "mean": -0.38, "tensor": [[-0.37, 0.06, -0.45], [0.1, -0.52, -0.32], [-0.3, -0.24, -0.25]]}, {"site": "P3", "mean": -0.24, "tensor": [[-0.15, -0.49, -0.34], [-0.46, -0.32, 0.41], [-0.23, 0.28, -0.25]]}, {"site": "P4", "mean": -1.67, "tensor": [[-1.66, 0.02, 0.1], [0.14, -1.53, 0.01], [0.02, 0.06, -1.82]]}], "infrared_active_frequencies_cm-1": [211, 227, 229, 233, 247, 255, 264, 278, 312, 321, 339, 356, 388, 402, 408, 417, 427, 435, 444, 458, 476, 495, 514, 524], "permittivity_that_each_adds": [0.08, 0.02, 0.07, 0.06, 0.02, 0.05, 0.06, 0.04, 0.54, 0.62, 0.41, 0.01, 0.19, 0.03, 0.11, 0.07, 0.1, 0.02, 0.14, 0.18, 0.18, 0.14, 0.07, 0.1], "other_optical_frequencies_cm-1": [], "highest_polar_longitudinal_frequency_cm-1": 531}, "structure": {"cell": {"a": 4.873, "b": 5.545, "c": 6.06, "alpha": 85.34, "beta": 68.37, "gamma": 70.39}, "sites": [["Fe", "1a", 0, 0, 0], ["Si", "1a", 0.2385, 0.3382, 0.431], ["Si", "1a", 0.3458, 0.5999, 0.8853], ["Si", "1a", 0.681, 0.7771, 0.2165], ["Si", "1a", 0.8473, 0.9715, 0.6973], ["P", "1a", 0.1568, 0.0112, 0.3092], ["P", "1a", 0.3296, 0.2194, 0.7686], ["P", "1a", 0.6341, 0.3998, 0.1177], ["P", "1a", 0.7637, 0.6423, 0.5646]], "relaxed_in": "r²SCAN", "starting_structure": "a calculated one from the Materials Project"}, "ground_state": {"method": "r²SCAN", "program": "dft", "energy_above_hull_meV_per_atom": 0, "magnetic_order": "none"}, "notes_on_the_results": {"notes": ["The k-mesh may be coarse for the vibrations. It wasn't refined further, since a small error in their forces would change the static permittivity by under 4%.", "Of the 3.31 that the ions add to the mean permittivity, 0.62 comes from the vibration at 321 cm⁻¹ (kinetic energy 61% Fe, 21% P and 17% Si), 0.54 from that at 312 cm⁻¹ (57% Fe, 27% P and 16% Si) and 0.41 from that at 339 cm⁻¹ (51% Fe, 32% P and 18% Si). The polar vibrations' mean frequency, weighted by what each adds and taken over inverse squares, is 345 cm⁻¹. That leaves out those under 229 cm⁻¹, which together add only 0.10.", "The lowest optical vibration's kinetic energy is 52% Si and 42% P, and the highest one's 52% Si and 48% P."], "on_the_method": {"known_error": "In our tests against measurements, in r²SCAN, electronic permittivities over 5, in transition metals' compounds, were typically 16% too high (12 crystals), and static ones under 20 in those compounds were 13% off (10, mostly measured at room temperature)."}}, "run_times": {"this_property": ["r²SCAN DFPT Γ-point phonons, permittivity and Born charges with their ground state (9 atoms, 120 k-points, further k-points of its own for the field's response): 60 s on 16 vCPUs (AMD EPYC)."]}}